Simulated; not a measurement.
{"formula": "BaMn3Ti18O38", "space_group": "P-1", "property": "a calculation that gave no result", "of": {"calculation": "magnetocrystalline anisotropy", "settings": {"functional": "r2SCAN", "self-consistent": false}}, "method": {"name": "magnetocrystalline anisotropy, for the crystal as relaxed in r²SCAN+U (U = 1.7 eV on Mn and 1.4 eV on Ti)", "program": "dft"}, "notes": ["The remaining notes are on the crystal's structure and ground state.", "The crystal's structure is within 0.1 Å of space group R-3.", "In our tests on oxides, the gap in r²SCAN with a U missed measured ones by 0.5 eV on average, and was about as often too wide as too narrow.", "r²SCAN+U can choose the wrong magnetic order, or give one to a crystal that really has none.", "With a U, an order of the d orbitals can distort a crystal far more than it really does."], "caution": "The crystal's structure or ground state is in some doubt; see the notes after the results.", "structure": {"cell": {"a": 9.206, "b": 9.218, "c": 9.244, "alpha": 68.99, "beta": 69.08, "gamma": 69.11}, "sites": [["Ba", "1a", 0, 0, 0], ["Mn", "1h", 0.5, 0.5, 0.5], ["Mn", "2i", 0.31, 0.3091, 0.3101], ["Ti", "2i", 0.0211, 0.1233, 0.3477], ["Ti", "2i", 0.0866, 0.4711, 0.6367], ["Ti", "2i", 0.1204, 0.3544, 0.021], ["Ti", "2i", 0.1515, 0.7173, 0.3121], ["Ti", "2i", 0.2835, 0.6901, 0.8482], ["Ti", "2i", 0.3105, 0.1514, 0.7155], ["Ti", "2i", 0.3544, 0.0223, 0.1188], ["Ti", "2i", 0.3587, 0.9154, 0.5286], ["Ti", "2i", 0.4689, 0.6366, 0.0875], ["O", "2i", 0.0095, 0.4877, 0.8507], ["O", "2i", 0.0613, 0.7558, 0.8564], ["O", "2i", 0.0743, 0.2438, 0.7061], ["O", "2i", 0.081, 0.6994, 0.539], ["O", "2i", 0.1322, 0.4892, 0.3919], ["O", "2i", 0.1491, 0.9889, 0.5129], ["O", "2i", 0.1549, 0.9373, 0.2378], ["O", "2i", 0.2136, 0.2111, 0.2087], ["O", "2i", 0.2428, 0.1522, 0.9374], ["O", "2i", 0.2455, 0.7039, 0.0749], ["O", "2i", 0.2938, 0.9253, 0.7563], ["O", "2i", 0.2986, 0.4577, 0.9219], ["O", "2i", 0.3055, 0.3753, 0.627], ["O", "2i", 0.3703, 0.6953, 0.6254], ["O", "2i", 0.377, 0.6266, 0.3051], ["O", "2i", 0.3909, 0.132, 0.4911], ["O", "2i", 0.4586, 0.9229, 0.2975], ["O", "2i", 0.485, 0.852, 0.0093], ["O", "2i", 0.4894, 0.3925, 0.1321]], "relaxed_in": "r²SCAN+U (U = 1.7 eV on Mn and 1.4 eV on Ti)", "starting_structure": "a measured one from the Crystallography Open Database"}, "ground_state": {"method": "r²SCAN+U", "program": "dft", "energy_above_hull_meV_per_atom": 0, "magnetic_order": "ferrimagnetic", "kind_of_order_is_decided_in_this_method": false}, "notes_on_the_results": {"notes": ["The anisotropy is not settled, since the spins' response to spin–orbit coupling comes out unstable. An unstable response may be the method's fault, or the calculated collinear order may be no minimum.", "The remaining notes are on the crystal's structure and ground state.", "The crystal's relaxation began in space group R-3 with 60 atoms in the primitive cell, and didn't keep that symmetry.", "The magnetic order is undecided, since the lowest states are too close to rank with confidence."]}, "run_times": {"this_calculation": ["r²SCAN single point with force-theorem magnetic anisotropy, stopped by an error, 2 runs (60 atoms, 3×3×3 k-mesh, spin-polarised): 3.7 to 5.5 min each on 16 vCPUs (AMD EPYC).", "r²SCAN single point with force-theorem magnetic anisotropy, stopped by an error (60 atoms, 3×3×3 k-mesh, spin-polarised): 7.0 min on 32 vCPUs (AMD EPYC).", "Together these used 6.2 vCPU-hours."]}}